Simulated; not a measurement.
{"film": "amorphous In–Ga–Zn oxide (In:Ga:Zn = 2:1:2)", "defect": "none", "method": "Plane-wave PAW DFT in VASP 6.6.1, with the potentials In_d, Ga_d_GW, Zn, O and H, at 450 eV, in a periodic amorphous cell of about 72 metal atoms, made self-consistent at the one k-point (¼, ¼, ¼). Each run begins with a rough one in PBEsol, which in a charged cell gives a BRMIX warning, as it starts from neutral atoms. Every run is a single point at a structure that r²SCAN relaxed in our DFT code, in a cell that a learned potential had quenched. r²SCAN and LAK are meta-GGAs, and HSE06 is a screened hybrid. A quadrupole coupling, as NMR sees it, is C_Q = eQV_zz/h, where V_zz is the largest principal value in size of the electric field gradient at the nucleus, with the atoms at rest and no spin. η is that tensor's asymmetry, from 0 to 1, and near 1 the sign of C_Q means little. Q is 2.85783 for ²H, −25.58 for ¹⁷O, 772 for ¹¹⁵In, 107 for ⁷¹Ga and 122 for ⁶⁷Zn, in mb (Pyykkö, Mol. Phys. 116, 1328, 2018), the last good to 8%. The cores are frozen, so their polarisation is left out. Semicore r²SCAN frees the s and p shells under the metals' d shells, with their _sv_GW potentials at 520 eV. In, Ga and Zn count as bonded to O within 2.65, 2.35 and 2.5 Å, and to H within 2.45, 2.2 and 2.25, and H to O within 1.3.", "film's_making": "The film is modelled by 7 cubic, periodic and stoichiometric cells of 161 atoms, with no surface and no hydrogen of their own. A learned potential cooled each from a melt, at 10 K/ps from 1,900 to 700 K, at no pressure. 1 more of this film's cells was dropped for beginning to crystallise. r²SCAN relaxed the cells to zero pressure, though a cube keeps a shear stress of about 1 GPa, and aged them: it put a vacancy (neutral, and +2) or a proton at each O, or a hydride beside each metal atom, relaxed, undid that and relaxed again, and kept any form that was over 0.04 eV lower with no O–O or metal–metal bond. A wider search can still find lower ones. A sputtered or ALD film isn't made so, and its structure may differ.", "known_errors": "Against PySCF's r²SCAN with all electrons in 11 small molecules, the gradients at In, Ga and Zn were on average 10 to 12% too small with the usual potentials, and 2 to 4% with semicore ones, which free the next s and p shells. With either they were about 4% too small at O, and 3% too large at H. In four cells of amorphous InGaZnO₄, semicore potentials raised In's by 10%, Ga's by 9% and Zn's by 4%. No value here is corrected for that. In five defects' cells with the usual potentials, a cutoff of 600 eV or four k-points moved an element's in r²SCAN by under 1% on average. No larger cell was tried, and no second code has repeated a film.", "lab_check": "Against seven measured couplings of Zn, Ga and O in crystalline oxides and hydroxides, r²SCAN's median miss was 20%, which misses our bar of 15%, LAK's 20% and HSE06's 18%. r²SCAN's were 20 to 26% too small at three Ga, 43% at the one Zn, and up to 17% too large at three O. With semicore potentials, which we tried afterwards, its median miss was 18%. We found none at In or H, or in a film.", "series": "Quadrupole couplings: perfect cells of amorphous In–Ga–Zn oxide (In:Ga:Zn = 2:1:2)", "cell": {"name": "cell 2", "atoms": "In28 Ga14 Zn28 O91", "side_Å": 12.71, "film's_density_g/cm³": 6.03}, "¹¹⁵In": {"columns": "the atom (and its neighbours), its shortest and longest bonds in Å, C_Q in MHz in r²SCAN, LAK, HSE06 and semicore r²SCAN, and η in r²SCAN", "rows": ["0 (6 O) 2.09 2.46 262 257 272 283 0.11", "1 (4 O) 2.02 2.17 347 342 368 377 0.33", "2 (5 O) 2.08 2.17 185 183 196 217 0.74", "3 (6 O) 2.07 2.51 -301 -297 -317 -321 0.88", "4 (6 O) 2.11 2.38 146 144 154 162 0.66", "5 (6 O) 2.09 2.32 174 172 183 188 0.25", "6 (6 O) 2.08 2.34 202 199 214 228 0.30", "7 (6 O) 2.13 2.36 150 148 160 169 0.55", "8 (5 O) 2.07 2.26 -224 -222 -237 -245 0.23", "9 (6 O) 2.11 2.23 120 119 127 134 0.58", "10 (6 O) 2.09 2.63 -270 -269 -286 -292 0.11", "11 (5 O) 2.04 2.30 -243 -241 -259 -274 0.67", "12 (5 O) 2.12 2.25 -179 -177 -191 -204 0.71", "13 (5 O) 2.07 2.23 264 260 281 297 0.49", "14 (6 O) 2.08 2.40 254 253 267 268 0.24", "15 (6 O) 2.10 2.60 188 185 200 210 0.96", "16 (6 O) 2.12 2.35 166 165 175 186 0.89", "17 (6 O) 2.08 2.63 -130 -129 -137 -141 0.64", "18 (6 O) 2.08 2.49 267 265 281 282 0.55", "19 (5 O) 2.08 2.28 -233 -230 -245 249 0.85", "20 (6 O) 2.09 2.33 -202 -199 -213 -221 0.89", "21 (5 O) 2.06 2.21 116 115 123 121 0.84", "22 (5 O) 2.08 2.16 104 103 109 124 0.46", "23 (6 O) 2.08 2.25 177 176 186 196 0.92", "24 (6 O) 2.16 2.28 129 127 136 152 0.20", "25 (5 O) 2.10 2.28 -175 -172 -188 -193 0.74", "26 (4 O) 2.02 2.12 -206 -204 -217 -222 0.97", "27 (6 O) 2.10 2.46 276 273 291 290 0.52"], "mean_size_of_C_Q_MHz": {"all": {"r²SCAN": 203, "LAK": 201, "HSE06": 215, "semicore r²SCAN": 223}, "the 9 with 5 O": {"r²SCAN": 192, "LAK": 189, "HSE06": 203, "semicore r²SCAN": 214}, "the 17 with 6 O": {"r²SCAN": 201, "LAK": 199, "HSE06": 212, "semicore r²SCAN": 219}}}, "⁷¹Ga": {"columns": "the atom (and its neighbours), its shortest and longest bonds in Å, C_Q in MHz in r²SCAN, LAK, HSE06 and semicore r²SCAN, and η in r²SCAN", "rows": ["28 (5 O) 1.83 2.20 -31.1 -31.3 -32.4 -33.8 0.58", "29 (5 O) 1.89 2.08 13.7 13.8 14.1 15.2 0.30", "30 (4 O) 1.82 1.86 12.0 11.9 12.4 13.0 0.59", "31 (4 O) 1.82 1.87 9.9 10.0 10.4 11.0 0.25", "32 (5 O) 1.80 2.20 27.1 27.5 28.1 29.1 0.98", "33 (4 O) 1.78 1.90 -23.4 -23.5 -24.8 -25.9 0.61", "34 (4 O) 1.81 1.88 -11.5 -11.5 -12.1 -12.8 0.53", "35 (5 O) 1.87 2.04 13.1 13.2 13.5 14.9 0.86", "36 (4 O) 1.83 1.86 10.0 10.2 10.3 10.5 0.96", "37 (5 O) 1.86 2.15 6.6 6.7 6.9 7.3 0.58", "38 (4 O) 1.83 1.88 22.1 21.9 22.7 24.3 0.03", "39 (5 O) 1.82 2.25 -16.4 -16.5 -17.1 -17.7 0.39", "40 (5 O) 1.81 2.13 24.0 24.3 25.0 25.8 0.88", "41 (4 O) 1.82 1.93 19.7 19.8 20.5 21.1 0.73"], "mean_size_of_C_Q_MHz": {"all": {"r²SCAN": 17.2, "LAK": 17.3, "HSE06": 17.9, "semicore r²SCAN": 18.7}, "the 7 with 4 O": {"r²SCAN": 15.5, "LAK": 15.5, "HSE06": 16.2, "semicore r²SCAN": 16.9}, "the 7 with 5 O": {"r²SCAN": 18.9, "LAK": 19.0, "HSE06": 19.6, "semicore r²SCAN": 20.5}}}, "⁶⁷Zn": {"columns": "the atom (and its neighbours), its shortest and longest bonds in Å, C_Q in MHz in r²SCAN, LAK, HSE06 and semicore r²SCAN, and η in r²SCAN", "rows": ["42 (4 O) 1.87 2.16 33.2 33.9 33.9 34.0 0.27", "43 (4 O) 1.82 2.32 -38.8 -38.9 -41.2 -39.9 0.75", "44 (4 O) 1.88 2.12 30.8 31.6 31.2 32.0 0.57", "45 (4 O) 1.91 2.02 26.0 26.3 26.5 26.9 0.38", "46 (4 O) 1.95 1.99 14.6 14.8 14.8 15.1 0.32", "47 (4 O) 1.98 2.03 35.1 35.8 35.4 36.9 0.08", "48 (4 O) 1.88 2.04 -22.2 -22.5 -23.5 -23.0 0.62", "49 (5 O) 1.95 2.31 -19.9 -20.3 -20.6 -21.1 0.34", "50 (4 O) 1.92 2.04 -17.0 -17.3 -17.9 -18.4 0.94", "51 (4 O) 1.91 1.99 -16.4 -16.5 -16.9 -16.3 0.19", "52 (4 O) 1.92 2.08 -17.2 -17.4 -17.7 -17.6 0.80", "53 (5 O) 1.95 2.18 6.5 6.6 6.8 6.0 0.58", "54 (4 O) 1.90 2.12 -26.3 -26.6 -27.8 -27.7 0.76", "55 (4 O) 1.93 2.00 -8.4 -8.4 -8.5 -8.8 0.74", "56 (4 O) 1.91 2.01 21.6 22.2 22.1 22.7 0.61", "57 (4 O) 1.87 2.13 -30.2 -30.4 -31.6 -30.8 0.87", "58 (4 O) 1.93 2.04 15.1 15.3 15.4 15.3 0.64", "59 (4 O) 1.91 2.07 18.3 18.9 18.9 -19.0 0.97", "60 (5 O) 1.91 2.35 16.3 16.6 16.9 17.0 0.36", "61 (5 O) 1.96 2.22 14.5 14.9 14.6 15.0 0.48", "62 (5 O) 2.05 2.20 -17.9 -18.4 -18.4 -19.1 0.24", "63 (4 O) 1.97 2.03 12.8 13.1 13.1 13.3 0.49", "64 (5 O) 1.96 2.24 -21.0 -21.5 -21.9 -21.7 0.40", "65 (4 O) 1.87 2.12 -33.3 33.7 -34.8 34.2 0.99", "66 (4 O) 1.96 2.10 30.0 30.7 30.2 31.8 0.14", "67 (4 O) 1.88 1.97 -15.8 -16.0 -16.6 -16.2 0.81", "68 (4 O) 1.85 2.05 -24.5 -24.7 -25.6 -24.9 0.80", "69 (4 O) 1.93 2.10 -16.8 -17.1 -17.5 -17.7 0.72"], "mean_size_of_C_Q_MHz": {"all": {"r²SCAN": 21.5, "LAK": 21.8, "HSE06": 22.2, "semicore r²SCAN": 22.2}, "the 22 with 4 O": {"r²SCAN": 22.9, "LAK": 23.3, "HSE06": 23.7, "semicore r²SCAN": 23.7}, "the 6 with 5 O": {"r²SCAN": 16.0, "LAK": 16.4, "HSE06": 16.5, "semicore r²SCAN": 16.6}}}, "¹⁷O": {"columns": "the atom (and its neighbours), its shortest and longest bonds in Å, C_Q in MHz in r²SCAN, LAK, HSE06 and semicore r²SCAN, and η in r²SCAN", "rows": ["70 (GaZn3) 1.91 2.05 -1.33 -1.32 -1.40 -1.35 0.24", "71 (InGaZn2) 1.93 2.13 0.95 0.93 0.91 0.93 0.66", "72 (In3Ga) 2.08 2.25 2.61 2.51 2.70 2.61 0.28", "73 (InGaZn2) 1.93 2.22 3.51 3.35 3.64 3.50 0.59", "74 (In2GaZn) 2.01 2.20 1.80 1.73 1.83 1.79 0.63", "75 (In3Ga) 1.94 2.49 2.74 2.62 2.88 2.74 0.54", "76 (InZn3) 1.98 2.13 -2.94 -2.81 -3.14 -2.92 0.97", "77 (In3Zn) 1.97 2.32 -1.13 -1.14 -1.14 -1.11 0.84", "78 (In3Zn) 1.88 2.38 3.42 3.29 3.49 3.41 0.21", "79 (InGaZn) 1.82 2.13 5.17 4.81 5.37 5.17 0.52", "80 (In2Zn) 2.02 2.14 5.57 5.16 5.86 5.58 0.32", "81 (GaZn2) 1.82 1.95 4.89 4.58 5.04 4.90 0.53", "82 (InGaZn2) 1.95 2.18 -2.74 -2.60 -2.93 -2.74 0.66", "83 (InGaZn) 1.85 2.18 4.06 3.83 4.24 4.06 0.94", "84 (In2Zn2) 1.99 2.17 -2.21 -2.21 -2.18 -2.18 0.36", "85 (GaZn2) 1.78 1.96 5.28 4.90 5.49 5.28 0.75", "86 (GaZn3) 1.91 2.16 -1.97 -1.93 -2.05 -1.98 0.85", "87 (InGaZn2) 1.87 2.16 2.53 2.42 2.66 2.54 0.96", "88 (In3Zn) 1.93 2.41 3.68 3.41 3.93 3.68 0.53", "89 (In3Zn) 2.02 2.24 -2.29 -2.14 -2.42 -2.28 0.62", "90 (InGaZn) 1.81 2.08 4.06 3.73 4.27 4.07 0.51", "91 (In2Zn2) 2.02 2.19 3.42 3.24 3.56 3.41 0.57", "92 (In3Zn) 2.01 2.20 0.79 -0.72 0.86 0.78 0.82", "93 (In2GaZn) 1.88 2.34 1.71 1.62 1.81 1.71 0.39", "94 (InGaZn2) 1.83 2.26 -1.37 -1.30 -1.45 -1.38 0.23", "95 (In4) 2.11 2.28 -1.58 -1.51 -1.64 -1.57 0.44", "96 (InZn3) 1.87 2.17 1.76 1.70 1.80 1.76 0.89", "97 (InGaZn) 1.80 2.08 -5.47 -5.16 -5.77 -5.48 0.75", "98 (InGa2) 1.86 2.35 -2.82 -2.70 -2.93 -2.84 0.72", "99 (In4) 2.10 2.28 -0.91 -0.80 -1.00 -0.90 0.64", "100 (In2Ga) 1.82 2.11 5.03 4.72 5.24 5.02 0.13", "101 (InGaZn) 1.88 2.09 4.69 4.32 4.88 4.69 0.55", "102 (In2Zn2) 1.94 2.22 -3.61 -3.43 -3.80 -3.60 0.45", "103 (InGaZn) 1.92 2.04 2.93 2.71 3.09 2.92 0.89", "104 (Zn3) 1.90 1.92 3.20 3.02 3.34 3.20 0.38", "105 (In2GaZn) 1.88 2.35 -3.97 -3.76 -4.17 -3.97 0.58", "106 (Ga2Zn) 1.82 1.98 4.73 4.50 4.84 4.73 0.58", "107 (In3Zn) 1.96 2.19 2.59 2.50 2.67 2.57 0.34", "108 (In3Ga) 1.87 2.60 2.43 2.19 2.65 2.44 0.60", "109 (In2GaZn) 1.93 2.28 -2.28 -2.12 -2.42 -2.28 0.90", "110 (In3Ga) 1.95 2.34 -1.17 -1.06 -1.25 -1.18 0.77", "111 (In2Zn2) 1.92 2.26 1.11 1.04 1.09 1.10 0.47", "112 (In2Zn2) 2.02 2.25 -2.42 -2.22 -2.60 -2.41 0.91", "113 (In3Zn) 2.02 2.23 -1.84 -1.70 -1.97 -1.84 0.72", "114 (InGaZn) 1.83 2.15 5.01 4.68 5.21 5.01 0.13", "115 (In2GaZn) 1.86 2.20 -2.41 -2.23 -2.51 -2.42 0.76", "116 (In2GaZn) 1.84 2.33 3.58 3.37 3.77 3.58 0.95", "117 (In4Zn) 1.99 2.63 1.34 -1.27 1.38 1.34 0.99", "118 (In3) 2.09 2.12 4.31 3.82 4.67 4.31 0.81", "119 (In2GaZn) 1.87 2.51 -1.97 -1.95 -1.98 -1.98 0.41", "120 (InZn2) 1.82 2.09 5.24 4.79 5.44 5.24 0.36", "121 (Zn4) 1.87 2.15 -2.02 -1.98 -2.06 -2.01 0.76", "122 (InZn3) 1.96 2.13 1.48 1.38 1.58 1.48 0.82", "123 (In2Ga) 1.88 2.12 5.21 4.86 5.47 5.22 0.52", "124 (GaZn2) 1.81 1.93 4.60 4.27 4.77 4.60 0.59", "125 (InZn3) 1.95 2.40 2.59 2.45 2.66 2.57 0.69", "126 (In2Ga) 1.86 2.12 4.45 4.09 4.70 4.45 0.58", "127 (InGaZn) 1.83 2.14 -3.37 -3.21 -3.53 -3.37 0.77", "128 (InGaZn2) 1.89 2.21 2.15 2.12 2.16 2.15 0.47", "129 (In2GaZn) 1.85 2.31 2.77 2.68 2.87 2.77 0.76", "130 (In2GaZn) 1.91 2.32 2.69 2.54 2.76 2.68 0.96", "131 (InGaZn2) 1.87 2.21 2.68 2.56 2.80 2.69 0.85", "132 (InGaZn) 1.83 2.13 4.91 4.53 5.14 4.91 0.51", "133 (In3) 2.07 2.16 4.92 4.38 5.29 4.91 0.37", "134 (In2Zn2) 1.98 2.12 3.15 3.04 3.32 3.13 0.73", "135 (In2Zn2) 2.01 2.23 -3.10 -2.80 -3.29 -3.07 0.46", "136 (In3) 2.08 2.11 -3.81 -3.52 -4.00 -3.79 0.96", "137 (In2GaZn) 1.87 2.22 -1.89 -1.85 -1.93 -1.91 0.74", "138 (GaZn2) 1.82 1.96 -3.68 -3.51 -3.84 -3.69 0.89", "139 (In4) 2.11 2.46 -2.47 -2.24 -2.65 -2.45 0.35", "140 (InGa2Zn) 1.86 2.24 -3.36 -3.21 -3.53 -3.38 0.40", "141 (InZn3) 1.92 2.12 1.79 1.76 1.84 1.79 0.66", "142 (In2GaZn) 1.82 2.36 2.56 2.39 2.68 2.56 0.60", "143 (In2Zn2) 1.91 2.24 -2.72 -2.45 -2.86 -2.72 0.55", "144 (InGa2Zn) 1.85 2.25 3.02 2.76 3.21 3.03 0.61", "145 (In2Zn2) 1.94 2.25 1.91 1.85 1.91 1.89 0.76", "146 (In3Zn) 1.95 2.26 1.97 1.79 2.07 1.96 0.63", "147 (Ga2Zn2) 1.88 2.12 -3.00 -2.92 -3.12 -3.03 0.50", "148 (In2Zn2) 2.07 2.10 -1.90 -1.67 -2.15 -1.91 0.49", "149 (In2GaZn) 2.02 2.12 -1.32 -1.32 -1.28 -1.29 0.57", "150 (In3Zn) 2.04 2.23 2.90 2.79 2.98 2.87 0.20", "151 (In2Ga) 1.90 2.11 5.12 4.78 5.37 5.13 0.45", "152 (InGa2Zn) 1.84 2.32 2.41 2.30 2.53 2.42 0.76", "153 (Ga2Zn) 1.87 2.05 4.40 4.12 4.57 4.40 0.28", "154 (In2GaZn) 1.97 2.25 2.66 2.46 2.85 2.65 0.69", "155 (In2Zn2) 1.98 2.63 3.38 3.16 3.52 3.37 0.44", "156 (InGa3) 1.86 2.24 -2.01 -1.96 -2.03 -2.01 0.43", "157 (InGaZn) 1.86 2.10 4.30 3.96 4.51 4.30 0.58", "158 (In2Ga) 1.86 2.08 5.99 5.58 6.26 5.98 0.61", "159 (InGaZn) 1.89 2.10 5.58 5.25 5.81 5.57 0.62", "160 (In2Zn2) 1.98 2.23 -1.92 -1.81 -2.00 -1.90 0.27"], "mean_size_of_C_Q_MHz": {"all": {"r²SCAN": 3.04, "LAK": 2.86, "HSE06": 3.18, "semicore r²SCAN": 3.04}, "the 29 with 3 metals": {"r²SCAN": 4.58, "LAK": 4.26, "HSE06": 4.79, "semicore r²SCAN": 4.58}, "the 61 with 4 metals": {"r²SCAN": 2.34, "LAK": 2.21, "HSE06": 2.44, "semicore r²SCAN": 2.33}}}, "run_times": ["r²SCAN ground state, with core levels and field gradients, in VASP (161 atoms): 639 s on 16 vCPUs (AMD EPYC).", "LAK ground state, with core levels and field gradients, in VASP (161 atoms): 600 s on 16 vCPUs (Intel Xeon).", "HSE06 ground state, with core levels and field gradients, in VASP (161 atoms): 2,317 s on 16 vCPUs (AMD EPYC).", "semicore r²SCAN ground state, with core levels and field gradients, in VASP (161 atoms): 3,249 s on 16 vCPUs (AMD EPYC)."]}